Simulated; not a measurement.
{"formula": "CdMoTeO6", "space_group": "P-42_1m", "property": "the gap's shift by zero-point motion and by warming, and its slope", "method": {"name": "the gap with temperature, starting from the crystal as relaxed in r²SCAN+rVV10", "program": "VASP 6.6.1; our DFT code; the learned potential PET-OMAD", "settings": {"functional": "r2SCAN"}, "run_in": "r²SCAN", "in_general": "Second-order perturbation theory (Allen, Heine and Cardona, non-adiabatic) shifts the ground state's band edges by PBEsol's or r²SCAN's harmonic phonons, corrected for long polar waves. Thermal expansion comes from a learned potential, which relaxes the crystal itself, and its effect from the ground state's method. Anharmonicity, spin–orbit coupling and excitons are omitted. PBE's zero-point shifts mostly lie within 25% of measured ones (Miglio and others, 2020), and slopes are usually too gentle. A run that names no functional takes r²SCAN where the tool allows that for the crystal, and otherwise PBEsol. In our tests on 15 crystals, r²SCAN's zero-point shifts were 40% over measured ones at the median. PBEsol's shifts are ABINIT's or Quantum ESPRESSO 7.5's, with our own pseudopotentials. r²SCAN's are VASP's, from displaced supercells. Our scripts join the sums and work out α, the expansion, supercells' force constants and, outside ABINIT, the longest waves."}, "structure": {"cell": {"a": 5.261, "c": 8.991}, "sites": [["Cd", "2a", 0, 0, 0], ["Mo", "2c", 0, 0.5, 0.3155], ["Te", "2c", 0, 0.5, 0.7383], ["O", "4e", 0.1821, 0.6821, 0.4321], ["O", "4e", 0.2823, 0.7823, 0.7869], ["O", "4e", 0.306, 0.806, 0.1258]], "relaxed_in": "r²SCAN+rVV10", "starting_structure": "a measured one from the Crystallography Open Database"}, "values": {"zero-point_shift_of_the_gap_with_r²SCAN's_phonons_in_meV": null, "shift_of_the_gap_at_300_K_from_the_static_crystal's_with_r²SCAN's_phonons_in_meV": null, "change_of_the_gap_with_temperature_near_300_K_with_r²SCAN's_phonons_in_meV/K": null, "change_of_the_gap_with_temperature_near_300_K_at_a_fixed_lattice_with_r²SCAN's_phonons_in_meV/K": -1.09, "zero-point_shift_of_the_gap_at_a_fixed_lattice_with_r²SCAN's_phonons_in_meV": -601, "shift_of_the_gap_at_300_K_at_a_fixed_lattice_with_r²SCAN's_phonons_in_meV": -811, "band_gap_at_300_K_with_r²SCAN's_phonons_in_eV": null, "Fröhlich_coupling_α_of_the_more_strongly_coupled_carrier_with_r²SCAN's_phonons": 6.7}, "notes_on_the_results": {"notes": ["The gap with temperature, by the non-adiabatic theory of Allen, Heine and Cardona in VASP, with r²SCAN's electrons and harmonic phonons in the ground state's own cell. Between the ground state's band edges this calculation has a gap of 3.44 eV.", "At a fixed lattice, zero-point motion moves the valence edge (at a point near k = (0.21, 0, 0.5)) by +299 meV and the conduction edge (at a point near k = (0.46, 0, 0.5)) by −302, and so the gap by −601. At 300 K these are +423, −388 and −811 meV.", "For comparison, the long-range field of polar phonons alone would bind a hole by 343 meV (α = 6.7, with ⟨√m⟩² = 4.9 electron masses), and an electron by 217 meV (α = 4.4, with ⟨√m⟩² = 2.1 electron masses). That is Fröhlich's αħω, with ε∞ = 4.5, ε₀ = 22.9 and a mean polar phonon of 50 meV. The Born charges and ε∞ are by perturbation theory in our DFT code, with r²SCAN.", "The phonons' mean energy is 43 meV. The atoms' root mean square displacements along one axis at 0 and 300 K are, in pm: O 6.5 and 12.2; Mo 3.8 and 9.1; Cd 4.0 and 9.7; Te 3.4 and 8.3.", "The thermal expansion is by the quasi-harmonic approximation to first order, in the learned potential PET-OMAD, on a structure that the potential relaxed and DFT didn't. Put on the ground state's own cell, it changes the volume by +0.78% at 0 K and +2.38% at 300 K, by which temperature it has changed a by +0.51% and c by +1.35%. In r²SCAN+rVV10 that moves the gap by +22 and +71 meV, with a slope of +0.188 meV/K near 300 K. That expansion may be far off, as the learned potential that gives it has no dispersion, which layers, chains and molecules need.", "At a fixed lattice, the gap changes by −1.090 meV/K near 300 K. With the expansion's +22 and +71 meV, its shifts at 0 and 300 K would be −580 and −741 meV, with a slope of −0.902 meV/K, but those totals count as no value.", "The phonons were calculated in one supercell, of 72 atoms and with one wave vector for its electrons, and interpolated to a mesh of 14×14×8, with a correction for longer polar waves. Halving that mesh moves the shifts at 0 and 300 K by 25 and 21 meV, and the slope by 0.02 meV/K. Another valley lies close to the valence edge, and may shift differently. A hole couples so strongly that it may well trap itself, which this theory leaves out. The sum's broadening, of 20 meV, makes the polar phonons' part of the slope a tenth or two too steep. The interpolation has the atoms' dipoles but not their quadrupoles, which overstates the piezoelectric coupling to sound, and can steepen the gap's fall by a few hundredths of a meV/K. The valence edge's shift was taken 0.08 Å⁻¹ from it, at the nearest point that the sums' meshes hold, which makes it less sure. Spin–orbit coupling is left out, which with Te can change an edge and its shift."]}, "run_times": {"this_calculation": ["Our DFT code, r²SCAN single point (18 atoms, 36 k-points): 18 s on 4 vCPUs (AMD EPYC).", "Our DFT code, r²SCAN DFPT permittivity and Born charges with their ground state (18 atoms, 36 k-points, further k-points of its own for the field's response): 14 s on 16 vCPUs (Intel Xeon).", "The learned potential PET-OMAD, relaxation, and quasi-harmonic phonons in supercells (18-atom unit cell): 2.1 min on 4 vCPUs (AMD EPYC).", "Our DFT code, r²SCAN+rVV10 single point, 4 runs (18 atoms, 150 k-points): 19 to 28 s each on 4 vCPUs (AMD EPYC), summing to 87 s.", "Our DFT code, r²SCAN+rVV10 single point with band energies, 7 runs (18 atoms, 36 k-points): from 7 s (bands at 1 k-point) to 14 s (bands at 26 k-points) on 4 vCPUs (AMD EPYC), summing to 77 s."]}}